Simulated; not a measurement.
{"material": "amorphous HfAl₂O₅", "defect": "interstitial Ag", "method": "These results are calculated by density functional theory, in the hybrid HSE06 unless a key names another functional. The film is modelled by 6 periodic cells, with no surface, which were chosen from 8 for a low energy and a wide gap. First the learned potential PET-MAD-S 1.6 quenched them from the melt at about 70 K/ps, with springs to keep hot anions from pairing. r²SCAN then aged each by keeping whichever of over 100 local disturbances lowered it, and r²SCAN+rVV10 relaxed it to zero stress. Plain r²SCAN then relaxed its atoms once more. Each site is a random hollow of a cell. The film only relaxes about the defect, and isn't melted or annealed with it, so an impurity that was there during growth may be bonded otherwise. The search can move the defect by a bond or more, and to another place at each charge. Our plane-wave PAW DFT code relaxed each charge at fixed volume and spin, first in r²SCAN (500 eV) from distorted starts and from the neighbouring charges' structures, and then in HSE06 (450 eV) from the best of those, at the k-point (¼, ¼, ¼), with Γ too for the band edges. Spin–orbit coupling and zero-point motion are left out. Charged cells have Kumagai and Oba's correction, and vertical levels that of Gake et al., both in our own code, with the film's dielectric constants from perturbation theory in r²SCAN, at Γ in one to three of its cells.", "known_error": "In our tests, mostly on vacancies, H and main-group guests in oxides and nitrides, a site's thermodynamic level in HSE06 moved by 0.05 eV in VASP at the same structures (root mean square), by 0.2 in a cell four times as large, and by 0.2 with 60% more starts, which moved a mean of six sites by 0.1. Most hardly moved, and a few by 1 eV or more. Those starts moved HSE06's vertical levels by 0.4 eV, and formation energies in both HSE06 and r²SCAN by 0.2, apart from two sites in Si₃N₄. Where we compared them, HSE06's gaps of such cells lay from about 1.5 eV under measured ones (SiO₂ and AlN) to about 1 over (Nb₂O₅), so whether a level near an edge is in a real film's gap isn't settled.", "check_against_measurements": "In HSE06, eleven vertical levels in amorphous oxides were 0.9 eV from measured absorption, photoemission and detrapping energies (root mean square), which misses our bar of 0.6, though an absorption also has the attraction that these leave out. The error in a change was 1.2 eV, against 2.1 for predicting none. HSE06's thermodynamic levels in two silicate glasses failed against redox potentials in melts: under 80% of pairs were in order, and changes were worse than predicting none. A melt compensates each charge and these cells don't, and the errors follow the defect's charge, by about 1 eV for each unit.", "definitions": "A level is the Fermi level at which two relaxed charges are equal in energy, whatever barrier lies between them. A vertical level keeps the atoms of its first charge, and has no attraction between electron and hole. Each method's edges are its own highest filled and lowest empty levels of the same cell with nothing added. They can be tail states, and they and the film's own traps can lie on the miscoordinated atoms that a fast quench leaves. U is the level at which a charge gains an electron less that at which it loses one. It is given only at sites where every carrier is on or beside the defect, and the spin on the Ag changes in both steps with no bond between anions made or broken, so its mean needn't be the difference of the mean levels. A carrier counts as spread if under about half of it lies in a sphere of 15 atoms' volume. So small a cell can't hold a shallow, hydrogen-like state. A state with no unpaired electron is spin-restricted. Each method has its own state of each charge, which is the lowest that it found, except that one with a spread carrier has to be 0.7 eV lower to count, and one with a carrier trapped elsewhere 0.5 eV. Charges that weren't tried can be lower, as the film itself can trap further carriers. A bond is any contact within 0.45 Å of the covalent radii's sum that no third atom bridges at over 80°. Formation energies have the Fermi level at the method's own valence edge, and exchange atoms with fcc Ag. They leave out what the glass itself gained, where undoing the defect shows a gain. If the Ag held all the change, its formal valence would be the charge. An atom's spin or share is that in its Voronoi cell.", "charges_tried": ["+3", "+2", "+1", "0", "−1"], "site": "4 of 6", "place_angstrom": [2.0, 3.45, 3.86], "the_host_cells_atoms_by_number_of_bonds_in_r2scan": {"Al": {"4": 11, "5": 14, "6": 3}, "Hf": {"5": 1, "6": 5, "7": 7, "8": 1}, "O": {"3": 56, "4": 14}}, "structure_before_relaxing_made_from_the_r2scan_host": {"lattice_angstrom": [[10.934, -0.14, -0.253], [-0.141, 10.723, 0.307], [-0.256, 0.307, 10.741]], "positions_angstrom": {"Al1": [0.9, 2.64, 5.91], "Al2": [6.84, 1.38, 4.79], "Al3": [3.0, 7.56, 7.32], "Al4": [10.13, 5.94, 3.9], "Al5": [8.46, 6.09, 8.1], "Al6": [3.9, 10.09, 0.85], "Al7": [1.89, 6.0, 2.63], "Al8": [7.35, 5.9, 5.12], "Al9": [3.39, 3.3, 1.44], "Al10": [8.33, 7.01, 1.86], "Al11": [2.04, 9.38, 3.43], "Al12": [5.08, 3.22, 9.23], "Al13": [4.95, 5.26, 10.71], "Al14": [5.94, 6.22, 2.27], "Al15": [8.97, 0.22, 1.01], "Al16": [9.82, 8.04, 5.86], "Al17": [10.55, 1.04, 7.69], "Al18": [1.89, 9.73, 9.58], "Al19": [10.2, 8.96, 8.16], "Al20": [4.28, 7.53, 0.59], "Al21": [4.8, 0.83, 2.6], "Al22": [3.01, 4.69, 5.43], "Al23": [5.06, 3.91, 3.64], "Al24": [5.84, 6.25, 7.98], "Al25": [6.7, 0.94, -0.03], "Al26": [0.56, 5.75, 6.93], "Al27": [4.24, 2.04, 6.36], "Al28": [8.37, 3.32, 3.87], "Hf29": [4.0, 7.22, 4.4], "Hf30": [5.2, 9.39, 6.72], "Hf31": [0.33, 3.38, 2.32], "Hf32": [2.12, 2.41, 9.11], "Hf33": [7.44, 0.82, 7.65], "Hf34": [1.56, 6.05, 10.22], "Hf35": [10.25, 0.5, 3.95], "Hf36": [8.27, 3.82, 0.59], "Hf37": [10.69, 8.16, 0.79], "Hf38": [6.69, 8.68, 10.14], "Hf39": [0.94, 0.61, 0.81], "Hf40": [10.09, 3.58, 8.93], "Hf41": [7.44, 9.19, 4.22], "Hf42": [1.86, 10.45, 6.56], "O43": [3.47, 10.21, 2.67], "O44": [1.66, 6.58, 8.1], "O45": [9.22, 10.41, 8.23], "O46": [0.13, 1.85, 9.86], "O47": [1.21, 11.11, 8.51], "O48": [4.93, 4.64, 1.82], "O49": [6.63, 3.05, 3.89], "O50": [6.11, 0.31, 3.58], "O51": [8.25, 7.4, 5.01], "O52": [1.39, 4.44, 6.02], "O53": [7.1, 5.65, 6.84], "O54": [1.16, 10.37, 4.58], "O55": [1.91, 2.19, 1.54], "O56": [6.97, 10.4, 6.09], "O57": [7.01, 7.81, 2.64], "O58": [2.44, 1.8, 5.98], "O59": [3.19, 5.27, 3.77], "O60": [5.22, 0.73, 0.87], "O61": [6.11, 3.84, 10.69], "O62": [9.22, 3.45, 2.39], "O63": [10.06, 10.07, 0.39], "O64": [6.19, 1.78, 9.06], "O65": [8.75, 7.68, 0.3], "O66": [9.27, 7.61, 7.56], "O67": [0.29, 8.8, 9.83], "O68": [1.02, 6.71, 1.07], "O69": [3.43, 6.35, 10.47], "O70": [-0.01, 1.0, 6.14], "O71": [8.74, 4.92, 4.53], "O72": [2.76, 9.15, 8.17], "O73": [6.19, 1.91, 6.39], "O74": [0.29, 9.06, 6.97], "O75": [4.41, 7.23, 2.35], "O76": [7.53, 10.19, 0.2], "O77": [0.53, 2.8, 7.7], "O78": [6.3, 9.81, 8.47], "O79": [2.5, 0.6, 10.35], "O80": [4.18, 0.24, 6.24], "O81": [8.42, 4.79, 9.39], "O82": [3.49, 6.19, 6.14], "O83": [5.21, 9.02, 0.2], "O84": [3.61, 3.36, 10.44], "O85": [7.11, 7.07, 8.9], "O86": [5.04, 4.98, 8.83], "O87": [10.49, 1.15, 1.88], "O88": [10.36, 3.62, 0.23], "O89": [-0.1, 6.77, 5.61], "O90": [3.15, 8.67, 5.77], "O91": [0.32, 2.59, 4.22], "O92": [8.98, 2.14, 7.96], "O93": [8.61, 1.71, 4.59], "O94": [10.08, 5.15, 7.61], "O95": [7.62, 5.42, 1.79], "O96": [0.99, 9.52, 2.05], "O97": [8.11, 1.76, 0.65], "O98": [5.64, 8.34, 5.02], "O99": [4.2, 2.47, 2.83], "O100": [4.32, 3.54, 5.32], "O101": [2.15, 4.62, 1.44], "O102": [9.31, 9.54, 5.07], "O103": [4.77, 7.62, 7.74], "O104": [9.88, 7.18, 2.62], "O105": [5.92, 6.62, 0.36], "O106": [5.86, 5.68, 4.08], "O107": [2.15, 7.62, 3.52], "O108": [1.23, 4.25, 9.55], "O109": [3.85, 2.57, 8.04], "O110": [8.52, 10.3, 2.91], "O111": [0.46, 5.19, 3.32], "O112": [2.63, 8.92, 11.02], "Ag113": [2.0, 3.45, 3.86]}}, "gap_in_hse06_ev": 5.54, "gap_in_r2scan_ev": 4.41, "levels": [{"charges": "+3/+2", "above_valence_edge_in_hse06_ev": 0.06, "below_conduction_edge_in_hse06_ev": 5.47, "above_valence_edge_in_r2scan_ev": -0.48}, {"charges": "+2/+1", "above_valence_edge_in_hse06_ev": 0.9, "below_conduction_edge_in_hse06_ev": 4.64, "above_valence_edge_in_r2scan_ev": 0.29}, {"charges": "+1/0", "above_valence_edge_in_hse06_ev": 4.86, "below_conduction_edge_in_hse06_ev": 0.67, "above_valence_edge_in_r2scan_ev": 3.98}, {"charges": "0/−1", "above_valence_edge_in_hse06_ev": 4.22, "below_conduction_edge_in_hse06_ev": 1.32, "above_valence_edge_in_r2scan_ev": 3.31}, {"charges": "+1/−1", "above_valence_edge_in_hse06_ev": 4.54, "below_conduction_edge_in_hse06_ev": 0.99, "above_valence_edge_in_r2scan_ev": 3.64}], "vertical_levels": [{"from_charge": "+3", "to_charge": "+2", "above_valence_edge_in_hse06_ev": 1.43, "below_conduction_edge_in_hse06_ev": 4.1}, {"from_charge": "+2", "to_charge": "+3", "above_valence_edge_in_hse06_ev": -0.95, "below_conduction_edge_in_hse06_ev": 6.49, "notes_on_hse06": ["Here it lies within the valence band."]}, {"from_charge": "+2", "to_charge": "+1", "above_valence_edge_in_hse06_ev": 2.27, "below_conduction_edge_in_hse06_ev": 3.26}, {"from_charge": "+1", "to_charge": "+2", "above_valence_edge_in_hse06_ev": -0.28, "below_conduction_edge_in_hse06_ev": 5.82, "notes_on_hse06": ["Here it lies within the valence band."]}, {"from_charge": "0", "to_charge": "+1", "above_valence_edge_in_hse06_ev": 3.27, "below_conduction_edge_in_hse06_ev": 2.27}, {"from_charge": "0", "to_charge": "−1", "above_valence_edge_in_hse06_ev": 5.52, "below_conduction_edge_in_hse06_ev": 0.02}, {"from_charge": "−1", "to_charge": "0", "above_valence_edge_in_hse06_ev": 2.9, "below_conduction_edge_in_hse06_ev": 2.64}], "u_by_charge_in_hse06_ev": {"+2": 0.84, "+1": 3.96, "0": -0.64}, "states_in_hse06": [{"charge": "+3", "unpaired_electrons": 0, "carriers": "on or beside the defect", "lowest_of_the_charges_tried_at_fermi_levels": "below 0.06 eV", "formation_energy_in_r2scan_ev": -0.26, "correction_included_in_hse06_ev": 2.16, "bonds_of_the_added_Ag": "O at 1.98, O at 1.98, O at 1.99, O at 2.06 Å", "other_minima": [{"uncorrected_energy_over_this_in_hse06_ev": 0.08, "unpaired_electrons": 2, "carriers": "some trapped elsewhere in the film"}], "unpaired_electrons_tried_in_either_method": [0, 2], "starts": {"HSE06": 2, "r²SCAN": 18}, "largest_force_ev_per_angstrom": 0.029, "relaxed_positions_of_atoms_that_moved_over_0.15_angstrom": {"Al21": [4.92, 0.73, 2.58], "Al27": [4.4, 2.07, 6.41], "Hf31": [0.24, 3.5, 2.17], "O46": [0.22, 1.99, 10.04], "O55": [2.01, 2.17, 1.81], "O58": [2.45, 1.9, 5.73], "O88": [10.34, 3.79, 0.18], "O91": [0.48, 2.55, 4.19], "O99": [4.2, 2.36, 2.94], "Ag113": [2.35, 2.01, 3.75]}}, {"charge": "+2", "unpaired_electrons": 1, "carriers": "on or beside the defect", "lowest_of_the_charges_tried_at_fermi_levels": "above 0.06 eV and below 0.90 eV", "formation_energy_in_r2scan_ev": -0.74, "correction_included_in_hse06_ev": 1.16, "bonds_of_the_added_Ag": "O at 2.10, O at 2.15, O at 2.18, O at 2.19, O at 2.45 Å", "atoms_with_most_spin": [{"atom": "Ag113", "spin": 0.45}, {"atom": "O58", "spin": 0.18, "from_the_added_atom_angstrom": 2.1, "bonds": "Al at 1.80, Al at 1.98, Ag at 2.10, Hf at 2.28 Å"}, {"atom": "O91", "spin": 0.14, "from_the_added_atom_angstrom": 2.2, "bonds": "Al at 1.82, Hf at 2.16, Ag at 2.19, Hf at 2.26 Å"}, {"atom": "O55", "spin": 0.12, "from_the_added_atom_angstrom": 2.1, "bonds": "Al at 1.94, Hf at 2.09, Ag at 2.15, Hf at 2.20 Å"}], "unpaired_electrons_tried_in_either_method": [1], "starts": {"HSE06": 1, "r²SCAN": 12}, "largest_force_ev_per_angstrom": 0.013, "relaxed_positions_of_atoms_that_moved_over_0.15_angstrom": {"Ag113": [2.37, 1.84, 3.76]}}, {"charge": "+1", "unpaired_electrons": 0, "carriers": "on or beside the defect", "lowest_of_the_charges_tried_at_fermi_levels": "above 0.90 eV and below 4.54 eV", "formation_energy_in_r2scan_ev": -0.44, "correction_included_in_hse06_ev": 0.44, "bonds_of_the_added_Ag": "O at 2.24, O at 2.27, O at 2.37, O at 2.44, O at 2.45 Å", "unpaired_electrons_tried_in_either_method": [0, 2], "starts": {"HSE06": 1, "r²SCAN": 12}, "largest_force_ev_per_angstrom": 0.01, "relaxed_positions_of_atoms_that_moved_over_0.15_angstrom": {"Ag113": [2.52, 1.62, 3.82]}}, {"charge": "0", "unpaired_electrons": 1, "carriers": "on or beside the defect", "formation_energy_in_r2scan_ev": 3.53, "bonds_of_the_added_Ag": "O at 2.33, O at 2.37, O at 2.40, O at 2.48, Hf at 2.94, Hf at 3.25 Å", "atoms_with_most_spin": [{"atom": "Ag113", "spin": 0.29}, {"atom": "Hf31", "spin": 0.13, "from_the_added_atom_angstrom": 2.9, "bonds": "O at 2.06, O at 2.07, O at 2.09, O at 2.16, O at 2.18, O at 2.23, O at 2.62, Ag at 2.94 Å"}, {"atom": "Hf39", "spin": 0.1, "from_the_added_atom_angstrom": 3.3, "bonds": "O at 2.02, O at 2.02, O at 2.05, O at 2.07, O at 2.08, O at 2.29, Ag at 3.25 Å"}], "other_minima": [{"uncorrected_energy_over_this_in_hse06_ev": 0.13, "unpaired_electrons": 1}], "unpaired_electrons_tried_in_either_method": [1], "starts": {"HSE06": 2, "r²SCAN": 13}, "largest_force_ev_per_angstrom": 0.024, "relaxed_positions_of_atoms_that_moved_over_0.15_angstrom": {"Al19": [10.32, 9.05, 8.12], "Hf32": [2.11, 2.66, 9.42], "Hf34": [1.49, 6.39, 10.07], "O47": [0.82, 10.69, 8.56], "O55": [2.11, 2.28, 0.8], "O67": [0.31, 8.47, 9.81], "O74": [0.3, 8.97, 6.85], "O77": [0.62, 2.77, 7.82], "O79": [2.51, 0.49, 10.21], "O84": [3.74, 3.65, 10.42], "O91": [0.12, 2.67, 4.36], "O101": [2.1, 4.49, 1.72], "O108": [1.16, 4.51, 9.6], "Ag113": [2.27, 1.65, 3.67]}}, {"charge": "−1", "unpaired_electrons": 0, "carriers": "on or beside the defect", "lowest_of_the_charges_tried_at_fermi_levels": "above 4.54 eV", "formation_energy_in_r2scan_ev": 6.84, "correction_included_in_hse06_ev": -0.21, "bonds_of_the_added_Ag": "O at 2.36, O at 2.48, O at 2.52, Hf at 2.81, Hf at 3.07, Hf at 3.09 Å", "unpaired_electrons_tried_in_either_method": [0], "starts": {"HSE06": 1, "r²SCAN": 19}, "largest_force_ev_per_angstrom": 0.043, "relaxed_positions_of_atoms_that_moved_over_0.15_angstrom": {"Al1": [0.78, 2.7, 5.98], "Al28": [8.66, 3.21, 4.03], "Hf32": [2.09, 2.53, 9.37], "Hf39": [0.97, 0.68, 0.95], "O47": [1.07, 10.97, 8.54], "O54": [1.17, 10.19, 4.67], "O55": [2.09, 2.32, 0.74], "O84": [3.74, 3.61, 10.39], "O91": [-0.35, 2.91, 4.53], "O93": [8.53, 1.51, 4.64], "O108": [1.17, 4.39, 9.54], "Ag113": [2.11, 1.74, 3.62]}}]}